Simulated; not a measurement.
{"formula": "Zr3SnO8", "space_group": "I-42m", "property": "Bader charges", "method": {"name": "r²SCAN, with Bader's analysis of the density", "program": "our DFT code", "known_error": "In our tests on over 100 crystals, our DFT code's and VASP's mean charges of an element differed by 0.01 e in the median, and by about 0.3 e at most, in perchlorates, where our DFT code's match a calculation with all the electrons."}, "notes": ["A Bader charge is not an oxidation state: in a salt it's usually smaller, and in an alloy it also counts how the atoms share the space.", "Our own script averages the atoms' charges, and gives any maximum of the density on a bond between two like atoms of a non-metal or metalloid to those atoms.", "The values leave out spin–orbit coupling.", "The remaining notes are on the crystal's structure and ground state.", "The gap in r²SCAN is typically 20 to 30% too narrow, by our tests."], "values": {"mean_charges_e": {"Zr": 2.71, "Sn": 2.55, "O": -1.33}, "mean_basin_volumes_Å3": {"Zr": 9.9, "Sn": 10.2, "O": 12.1}}, "structure": {"cell": {"a": 5.094, "c": 10.541}, "sites": [["Zr", "2a", 0, 0, 0], ["Zr", "4d", 0, 0.5, 0.25], ["Sn", "2b", 0, 0, 0.5], ["O", "8i", 0.2197, 0.2197, 0.1557], ["O", "8i", 0.2358, 0.2358, 0.4041]], "relaxed_in": "r²SCAN", "starting_structure": "a calculated one from the Alexandria database"}, "ground_state": {"method": "r²SCAN", "program": "our DFT code", "energy_above_hull_meV_per_atom": 54, "magnetic_order": "none"}, "run_times": {"this_property": ["Our DFT code, r²SCAN single point with Bader charges (12 atoms, 288 k-points): 13 s on 4 vCPUs (AMD EPYC)."]}}